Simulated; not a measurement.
{"formula": "Na3Pa2PuTe6", "space_group": "C2/m", "property": "electric field gradients and quadrupole couplings", "method": {"name": "r²SCAN+rVV10", "program": "dft", "known_error": "In our tests on 74 crystals, none a known magnet or with a U, 83 quadrupole couplings lay typically 10% from the measured ones, but small ones can be far off, and in four salts with nearly degenerate d orbitals Fe's Mössbauer splittings were mostly 1.6 to 3 times too large."}, "notes": ["The gradients are for atoms at rest. Vzz is the tensor's principal value of largest size. A coupling is the size of eQVzz/h, for the isotope's tabulated quadrupole moment Q (Stone, IAEA, INDC(NDS)-0833, 2021). A site's number counts its element's sites in the structure's order.", "Spin–orbit coupling is left out, which can move the gradients at and beside Pa, Pu and Te. In our tests it moved some heavy elements' by next to nothing, and Bi's in Bi₂Se₃ by over half.", "The gradients are those of the magnetic state, whose order, uneven filling of the orbitals or slight distortion can give a site a gradient or an asymmetry that the structure's symmetry forbids. Where it makes a site's atoms differ, the largest is given. An NQR line leaves out the hyperfine field of that order, which would split it.", "The remaining notes are on the crystal's structure and ground state.", "Few compounds of Pa have been made, so a missing competing phase is likelier than usual.", "A partly filled 5f shell has several states in r²SCAN, and a calculation can end in one that is up to 0.1 eV per atom above the lowest, with another gap and another ranking of the magnetic orders.", "The ground state's moments on protactinium and plutonium are the spins alone, without the orbital moments that spin–orbit coupling brings. The real moments on protactinium and plutonium, and their order, may be quite different, or they may vanish.", "The ground state's band edges weren't searched for again with spin–orbit coupling, so its gap with that may be too wide. The ground state's two gaps alone don't show whether spin–orbit coupling has inverted the bands.", "r²SCAN+rVV10 can choose the wrong magnetic order, or give one to a crystal that really has none."], "caution": "Some of these results are doubtful; see the notes after them.", "values": {"sites": {"Na1": {"Vzz_1e21_V_per_m2": -0.162, "asymmetry": 0.23, "Vzz_axis": "at 13° to its shortest bond (to Te)", "isotope": "23Na", "quadrupole_coupling_size_MHz": 0.407, "highest_NQR_line_MHz": 0.205}, "Na2": {"Vzz_1e21_V_per_m2": -0.092, "asymmetry": 0.89, "Vzz_axis": "at 45° to its shortest bond (to Te)", "isotope": "23Na", "quadrupole_coupling_size_MHz": 0.232, "highest_NQR_line_MHz": 0.13}, "Pa": {"Vzz_1e21_V_per_m2": null}, "Pu": {"Vzz_1e21_V_per_m2": null}, "Te1": {"Vzz_1e21_V_per_m2": 0.144, "asymmetry": 0.39}, "Te2": {"Vzz_1e21_V_per_m2": 0.155, "asymmetry": 0.51}}}, "structure": {"cell": {"a": 7.605, "b": 13.172, "c": 8.007, "beta": 108.46}, "sites": [["Na", "2a", 0, 0, 0], ["Na", "4g", 0, 0.3353, 0], ["Pa", "4h", 0, 0.1668, 0.5], ["Pu", "2d", 0, 0.5, 0.5], ["Te", "4i", 0.2426, 0, 0.7434], ["Te", "8j", 0.2504, 0.3307, 0.7433]], "relaxed_in": "r²SCAN+rVV10", "starting_structure": "a calculated one from the Alexandria database"}, "ground_state": {"method": "r²SCAN+rVV10", "program": "dft", "energy_above_hull_meV_per_atom": 13, "magnetic_order": "antiferromagnetic", "kind_of_order_is_decided_in_this_method": false}, "notes_on_the_results": {"notes": ["In 10²¹ V/m², Vzz comes out as −5.49 (asymmetry 0.05) at Pa and −8.94 (asymmetry 0.07) at Pu. That isn't given as a value, since the f shell may be partly filled, and this calculation can't be relied on for which of its orbitals are filled.", "Where the asymmetry is near 1, Vzz's sign and axis say little.", "The remaining notes are on the crystal's structure and ground state.", "The magnetic order is undecided, since the lowest states are too close to rank with confidence.", "In r²SCAN+rVV10, a gap as narrow as this crystal's is often half the real one, or less."]}, "run_times": {"this_property": ["r²SCAN+rVV10 single point with electric field gradients (24 atoms, 147 k-points, spin-polarised): 4.2 min on 16 vCPUs (Intel Xeon)."]}}